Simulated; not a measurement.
{"formula": "Ba2NF", "space_group": "I4_1/amd", "property": "relaxed structure and formation energy", "method": {"name": "r²SCAN", "program": "dft", "known_error": "On compounds other than oxides and halides in our tests, it missed measured formation enthalpies by 0.06 eV per atom and volumes by 1.6% on average. Its competing phases and elements may have used any of our builds. Put on one zero, their energies agreed within 0.13 meV per atom in nine of ten, but about one magnetic run in fifty ended in another state."}, "notes": ["A learned potential took the relaxation's first steps, and DFT finished it. No distortion of lower symmetry was looked for, except any that an order of spins or orbitals brings, so the crystal may be unstable against one.", "The hull is built from a list of measured and predicted phases of these elements, in the same method. Most of those were relaxed by a learned potential and then loosely by DFT, which in a few left the potential's cell as it was.", "The formation energy is relative to bcc Ba, N₂ molecules and F₂ molecules.", "The relaxed crystal is itself among the listed phases, one from the Materials Project."], "caution": "Some of these results are doubtful; see the notes after them.", "structure": {"origin_choice": 2, "cell": {"a": 5.678, "c": 11.489}, "sites": [["Ba", "8e", 0, 0.25, 0.1055], ["N", "4a", 0, 0.75, 0.125], ["F", "4b", 0, 0.25, 0.375]], "relaxed_in": "r²SCAN", "before_relaxation": {"source": "a calculated one from the Alexandria database", "space_group": "I4_1/amd", "origin_choice": 2, "cell": {"a": 5.74, "c": 11.719}, "sites": [["Ba", "8e", 0, 0.25, 0.1041], ["N", "4a", 0, 0.75, 0.125], ["F", "4b", 0, 0.25, 0.375]]}}, "values": {"formation_energy_eV_per_atom": -1.923, "energy_above_hull_meV_per_atom": 42, "cohesive_energy_eV_per_atom": 4.36, "band_gap_eV": 0.54, "gap_is_direct": false, "least_direct_gap_eV": 0.61, "density_g_per_cm3": 5.52, "volume_Å3_per_atom": 23.15, "magnetic_order": "none", "dimensions_of_bonding": 3, "is_polar": false, "nearest_neighbours_Å": {"Ba–N": 2.65, "Ba–F": 2.85}, "neighbours": {"Ba": "3 N (1 at 2.65 and 2 at 2.85 Å) and 3 F (2 at 2.85 and 1 at 3.10 Å) [BaN₃F₃ octahedron, uneven bonds, angles 85 to 95°]", "N": "6 Ba (2 at 2.65 and 4 at 2.85 Å)", "F": "6 Ba (4 at 2.85 and 2 at 3.10 Å)"}, "shortest_distances_of_other_pairs_Å": {"Ba–Ba": 3.73}, "lowest_mixture_of_other_formulas": [{"formula": "Ba12N7", "space_group": "P2/m", "share_of_atoms": 0.559, "formation_energy_eV_per_atom": -0.624, "structure_is_from": "our own calculations"}, {"formula": "BaF2", "space_group": "Fm-3m", "share_of_atoms": 0.375, "formation_energy_eV_per_atom": -4.183, "structure_is_from": "the Materials Project"}, {"formula": "BaN2", "space_group": "C2/c", "share_of_atoms": 0.066, "formation_energy_eV_per_atom": -0.68, "structure_is_from": "the Materials Project"}], "energy_above_that_mixture_meV_per_atom": 39}, "notes_on_the_results": {"notes": ["With a gap as narrow as this crystal's, r²SCAN can put the wrong valley lowest, as it does in Ge.", "Through its 3 N and 3 F, Ba shares edges with 12 Ba, and corners with 6 Ba (Ba–N/F–Ba 171 to 180°).", "The crystal lies 42 meV per atom above another structure of this formula, one from the Materials Project in space group R-3m. That structure has a formation energy of −1.965 eV per atom and 23.0 Å³ per atom, and is listed with 4 atoms in its primitive cell. On its own mesh of k-points, that structure's gap is 1.2 eV in r²SCAN. The Materials Project or the COD lists a sample in that space group.", "No moments survive from a start with parallel spins.", "The band gap is indirect, from a point near k = (0, 0, 0.56) to Γ. The least direct gap lies at Γ. Here k is in the reciprocal axes of the conventional cell.", "At its size, the gap in r²SCAN is typically 20 to 40% too narrow, by our tests, and can be under half the real one."]}, "run_times": {"relaxation_and_ground_state": ["The learned potential PET-MAD, first guess at the structure, which DFT may not use (8 atoms): 18 s on 4 vCPUs (AMD EPYC).", "r²SCAN single point, 2 runs (8 atoms): 8 s (75 k-points, spin-polarised) and 8 s (200 k-points) on 4 vCPUs (AMD EPYC).", "r²SCAN relaxation (8 atoms, 5×5×5 k-mesh, 5 steps): 13 s on 4 vCPUs (AMD EPYC).", "r²SCAN single point with band energies, 3 runs (8 atoms, 147 k-points): from 7 s (bands at 9 k-points) to 13 s (bands at 71 k-points) on 4 vCPUs (AMD EPYC), summing to 28 s.", "Together these used 5.0 vCPU-minutes."]}}